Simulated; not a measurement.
{"material": "Rh(111) on ZrSiO₄(101) (zircon structure)", "family": "metal films on oxides and halides", "design": {"metal": "Rh(111)", "substrate": "ZrSiO4(101)"}, "interface": "Rh(111) on ZrSiO₄(101) (zircon structure)", "metal_structure": "fcc", "model": "A clean film on a clean face, at 0 K. It is strained to a common cell with at least six of its atoms to a layer, and never to a smaller one or a multiple of that, even where the two lattices match, so it usually meets the face at many different sites. The work of adhesion is the work to part them, or twice the metal's surface energy if that is less. The contact angle follows from it by the Young–Dupré equation.", "method": "r²SCAN+rVV10 with PAW at 450 eV, in the DFT code. The learned potential PET-MAD searched for the face's reconstruction and the film's placing, and DFT relaxed the lowest that it found, with the ceramic's lower half held and the film's outer layers rigid. There is no dipole correction. Each material's crystal and surface energy, and an insulator's band edges, were calculated once beforehand, and aren't among this design's timed runs.", "check_against_measurements": {"summary": "The work of adhesion was compared with published wetting, mostly read at second hand (Harding 1970, Ogino 1973, Li 1992, Gladkikh 2015, and others). Nearly all is of liquid drops, whose works were divided by 0.78, the median ratio of the liquids' measured tensions to the calculated surface energies. On 46 pairs, changes were 0.73 J/m² off, against 0.84 for predicting none, but changes of substrate alone were no better than predicting none, and Fe, Co and Ni on silica came out about 1 J/m² too low. So the least change is supported only for a change of metal. A single contact angle, fitted to all pairs, does better, at 0.60. Pairs that reacted in the laboratory were left out, though some are allowed here, such as Ti on MgO. The angle was not scored, and the height and the barrier are unchecked. Three pairs that were found later, on Y₂O₃ and BaTiO₃, were missed by 0.4 to 0.6 J/m², and leave those figures nearly as they are. Only 16 of the listed crystals were compared, so the rest are unchecked, as are films of Sb, Bi and compounds.", "properties": {"work of adhesion": {"bar": "missed, with an error in a change of 0.73 J/m² where at most 0.45 was allowed, and 73% of signs right where 80% were needed", "least_change_taken_as_resolved": "0.8 J/m²"}}, "failed": {"a work of adhesion's change between two substrates": "an error in a change of 0.68 J/m², against a bar of 0.45 and 0.60 for predicting no change"}}, "work_of_adhesion_J_per_m2": 1.35, "work_to_part_J_per_m2": 1.35, "work_to_part_before_sides_relax_J_per_m2": 1.64, "work_to_part_by_PET_MAD_J_per_m2": 0.96, "given_back_as_sides_relax_J_per_m2": {"film": 0.11, "ceramic": 0.19}, "contact_angle_degrees": 120, "metal_surface_energy_J_per_m2": 2.67, "ceramic_surface_energy_mean_of_both_faces_J_per_m2": 1.92, "first_layer_above_highest_ceramic_atom_angstrom": 2.22, "first_layer_to_nearest_ceramic_atom": {"Rh–Zr": {"least_angstrom": 2.55, "mean_angstrom": 3.17, "film_atoms": 14, "film_atoms_near_the_least": 4, "near_means_within_angstrom": 0.35}, "Rh–O": {"least_angstrom": 2.19, "mean_angstrom": 2.74, "film_atoms": 14, "film_atoms_near_the_least": 5, "near_means_within_angstrom": 0.35}, "Rh–Si": {"least_angstrom": 3.15, "mean_angstrom": 3.75, "film_atoms": 14, "film_atoms_near_the_least": 5, "near_means_within_angstrom": 0.35}}, "in_the_top_angstrom_of_a_cell_of_the_bare_face": "4 O, 1 Zr and 1 Si", "area_angstrom2": 88.3, "film_principal_strains": [0.0428, -0.0262], "angle_as_laid_between_film_shortest_in_plane_bond_and_face_shortest_repeat_degrees": 0.0, "k_mesh": [5, 2, 1], "electron_barrier_with_HSE06_edges_eV": 3.5, "ceramic_HSE06_gap_on_its_mesh_eV": 6.51, "barrier_range_over_the_middle_atoms_eV": 0.92, "barrier_definition": "The bulk's HSE06 conduction edge, lined up on the electrostatic potential at the slab's middle atoms, less the slab's r²SCAN+rVV10 Fermi level. The range is the span of those atoms' line-ups. That span is between single sites of a thin, relaxed slab, and isn't the mean's error. In 173 test designs the innermost atoms alone moved the mean by at most about 0.25 eV.", "bulk_HSE06_and_r2SCAN_edges_seconds_on_16_CPUs": 24, "structure_relaxed_by_PET_MAD": {"cell_angstrom": [[5.548, 0.0, 0.0], [0.709, 15.924, 0.0], [0.0, 0.0, 27.152]], "elements": ["Zr", "Zr", "Zr", "O", "O", "O", "O", "O", "O", "O", "O", "O", "O", "O", "O", "Si", "Si", "Si", "Si", "Si", "Si", "O", "O", "O", "O", "O", "O", "O", "O", "O", "O", "O", "O", "Zr", "Zr", "Zr", "Zr", "Zr", "Zr", "O", "O", "O", "O", "O", "O", "O", "O", "O", "O", "O", "O", "Si", "Si", "Si", "Si", "Si", "Si", "O", "O", "O", "O", "O", "O", "O", "O", "O", "O", "O", "O", "Zr", "Zr", "Zr", "Rh", "Rh", "Rh", "Rh", "Rh", "Rh", "Rh", "Rh", "Rh", "Rh", "Rh", "Rh", "Rh", "Rh", "Rh", "Rh", "Rh", "Rh", "Rh", "Rh", "Rh", "Rh", "Rh", "Rh", "Rh", "Rh", "Rh", "Rh", "Rh", "Rh", "Rh", "Rh", "Rh", "Rh", "Rh", "Rh", "Rh", "Rh", "Rh", "Rh", "Rh", "Rh", "Rh", "Rh", "Rh", "Rh", "Rh", "Rh", "Rh", "Rh", "Rh", "Rh", "Rh", "Rh", "Rh", "Rh"], "positions_angstrom": [[0.808, 1.458, 5.588], [4.743, 6.766, 5.588], [3.13, 12.074, 5.588], [1.8, 3.21, 5.5], [5.735, 8.518, 5.5], [4.122, 13.826, 5.5], [3.356, 5.307, 5.5], [1.743, 10.615, 5.5], [5.678, 15.923, 5.5], [4.733, 2.661, 5.89], [3.12, 7.969, 5.89], [1.507, 13.277, 5.89], [2.374, 0.297, 6.271], [0.762, 5.605, 6.271], [4.696, 10.913, 6.271], [2.102, 4.612, 6.243], [0.489, 9.92, 6.243], [4.424, 15.228, 6.243], [4.793, 2.616, 7.475], [3.18, 7.924, 7.475], [1.567, 13.232, 7.475], [0.576, 1.629, 7.636], [4.51, 6.937, 7.636], [2.898, 12.245, 7.636], [2.226, 4.519, 7.909], [0.613, 9.827, 7.909], [4.548, 15.135, 7.909], [3.516, 2.037, 8.271], [1.903, 7.345, 8.271], [5.838, 12.653, 8.271], [4.976, 4.005, 8.271], [3.363, 9.313, 8.271], [1.75, 14.621, 8.271], [2.096, 0.502, 8.592], [0.483, 5.81, 8.592], [4.418, 11.118, 8.592], [3.203, 3.799, 9.651], [1.56, 9.111, 9.656], [5.527, 14.42, 9.657], [0.344, 0.282, 10.0], [4.281, 5.596, 10.048], [2.624, 10.899, 9.993], [1.789, 2.262, 10.002], [5.708, 7.586, 10.026], [4.12, 12.864, 10.035], [1.508, 5.109, 10.329], [5.354, 10.4, 10.414], [3.786, 15.71, 10.425], [4.704, 2.626, 10.65], [3.064, 7.984, 10.66], [1.516, 13.312, 10.648], [0.502, 1.684, 10.798], [4.406, 7.023, 10.814], [2.801, 12.298, 10.782], [1.604, 4.962, 11.969], [5.459, 10.326, 12.068], [4.02, 15.573, 12.052], [2.904, 3.962, 11.976], [1.233, 9.345, 12.079], [5.354, 14.64, 11.946], [0.606, 1.614, 12.39], [4.484, 7.023, 12.415], [2.827, 12.174, 12.378], [0.288, 4.334, 12.626], [4.17, 9.713, 12.867], [2.864, 14.831, 12.918], [3.575, 1.005, 12.905], [1.837, 6.324, 12.8], [5.663, 11.756, 12.83], [4.481, 2.877, 12.754], [2.773, 8.16, 12.783], [1.278, 13.459, 12.773], [7.539, 16.908, 15.105], [8.892, 19.16, 15.196], [7.855, 12.26, 15.209], [9.038, 14.579, 15.026], [4.782, 16.86, 15.052], [6.176, 19.152, 15.271], [6.712, 5.528, 15.098], [8.02, 7.74, 15.342], [9.36, 10.012, 15.035], [5.112, 12.278, 15.042], [6.297, 14.613, 15.22], [9.492, 5.489, 15.173], [5.249, 7.742, 15.171], [6.594, 10.003, 15.178], [6.184, 16.168, 17.302], [7.546, 18.388, 17.356], [6.434, 11.592, 17.308], [7.708, 13.86, 17.306], [8.971, 16.135, 17.275], [4.749, 18.41, 17.3], [5.343, 4.784, 17.309], [6.598, 7.041, 17.358], [7.936, 9.335, 17.324], [9.254, 11.559, 17.312], [4.876, 13.859, 17.212], [8.102, 4.773, 17.306], [9.426, 7.029, 17.366], [5.148, 9.31, 17.3], [4.856, 15.411, 19.465], [6.146, 17.686, 19.465], [5.05, 10.861, 19.465], [6.34, 13.136, 19.465], [7.63, 15.411, 19.465], [8.92, 17.686, 19.465], [3.953, 4.037, 19.465], [5.243, 6.312, 19.465], [6.533, 8.587, 19.465], [7.823, 10.861, 19.465], [9.114, 13.136, 19.465], [6.727, 4.037, 19.465], [8.017, 6.312, 19.465], [9.307, 8.587, 19.465], [7.565, 16.928, 21.652], [8.855, 19.202, 21.652], [7.759, 12.378, 21.652], [9.049, 14.653, 21.652], [4.791, 16.928, 21.652], [6.082, 19.202, 21.652], [6.662, 5.553, 21.652], [7.953, 7.828, 21.652], [9.243, 10.103, 21.652], [4.985, 12.378, 21.652], [6.275, 14.653, 21.652], [9.436, 5.553, 21.652], [5.179, 7.828, 21.652], [6.469, 10.103, 21.652]]}, "structure_relaxed_by_DFT": {"cell_angstrom": [[5.548, 0.0, 0.0], [0.709, 15.924, 0.0], [0.0, 0.0, 27.152]], "elements": ["Zr", "Zr", "Zr", "O", "O", "O", "O", "O", "O", "O", "O", "O", "O", "O", "O", "Si", "Si", "Si", "Si", "Si", "Si", "O", "O", "O", "O", "O", "O", "O", "O", "O", "O", "O", "O", "Zr", "Zr", "Zr", "Zr", "Zr", "Zr", "O", "O", "O", "O", "O", "O", "O", "O", "O", "O", "O", "O", "Si", "Si", "Si", "Si", "Si", "Si", "O", "O", "O", "O", "O", "O", "O", "O", "O", "O", "O", "O", "Zr", "Zr", "Zr", "Rh", "Rh", "Rh", "Rh", "Rh", "Rh", "Rh", "Rh", "Rh", "Rh", "Rh", "Rh", "Rh", "Rh", "Rh", "Rh", "Rh", "Rh", "Rh", "Rh", "Rh", "Rh", "Rh", "Rh", "Rh", "Rh", "Rh", "Rh", "Rh", "Rh", "Rh", "Rh", "Rh", "Rh", "Rh", "Rh", "Rh", "Rh", "Rh", "Rh", "Rh", "Rh", "Rh", "Rh", "Rh", "Rh", "Rh", "Rh", "Rh", "Rh", "Rh", "Rh", "Rh", "Rh", "Rh", "Rh"], "positions_angstrom": [[0.808, 1.458, 5.588], [4.743, 6.766, 5.588], [3.13, 12.074, 5.588], [1.8, 3.21, 5.5], [5.735, 8.518, 5.5], [4.122, 13.826, 5.5], [3.356, 5.307, 5.5], [1.743, 10.615, 5.5], [5.678, 15.923, 5.5], [4.733, 2.661, 5.89], [3.12, 7.969, 5.89], [1.507, 13.277, 5.89], [2.374, 0.297, 6.271], [0.762, 5.605, 6.271], [4.696, 10.913, 6.271], [2.102, 4.612, 6.243], [0.489, 9.92, 6.243], [4.424, 15.228, 6.243], [4.793, 2.616, 7.475], [3.18, 7.924, 7.475], [1.567, 13.232, 7.475], [0.576, 1.629, 7.636], [4.51, 6.937, 7.636], [2.898, 12.245, 7.636], [2.226, 4.519, 7.909], [0.613, 9.827, 7.909], [4.548, 15.135, 7.909], [3.516, 2.037, 8.271], [1.903, 7.345, 8.271], [5.838, 12.653, 8.271], [4.976, 4.005, 8.271], [3.363, 9.313, 8.271], [1.75, 14.621, 8.271], [2.096, 0.502, 8.592], [0.483, 5.81, 8.592], [4.418, 11.118, 8.592], [3.209, 3.792, 9.653], [1.565, 9.107, 9.659], [5.536, 14.412, 9.656], [0.351, 0.282, 9.993], [4.285, 5.595, 10.041], [2.628, 10.896, 9.989], [1.784, 2.262, 9.99], [5.703, 7.586, 10.022], [4.121, 12.854, 10.036], [1.508, 5.119, 10.308], [5.354, 10.404, 10.389], [3.782, 15.712, 10.395], [4.7, 2.614, 10.638], [3.059, 7.97, 10.646], [1.525, 13.307, 10.632], [0.502, 1.684, 10.798], [4.404, 7.019, 10.812], [2.8, 12.292, 10.788], [1.594, 4.959, 11.945], [5.46, 10.335, 12.04], [4.029, 15.564, 12.013], [2.895, 3.959, 11.937], [1.239, 9.36, 12.046], [5.362, 14.634, 11.885], [0.614, 1.62, 12.392], [4.478, 7.018, 12.416], [2.804, 12.162, 12.387], [0.273, 4.335, 12.594], [4.173, 9.709, 12.827], [2.887, 14.817, 12.884], [3.593, 0.992, 12.861], [1.824, 6.309, 12.799], [5.644, 11.768, 12.804], [4.468, 2.876, 12.758], [2.773, 8.164, 12.786], [1.273, 13.475, 12.777], [7.561, 16.894, 15.066], [8.878, 19.17, 15.144], [7.873, 12.246, 15.126], [9.016, 14.599, 15.005], [4.775, 16.874, 15.001], [6.195, 19.153, 15.202], [6.751, 5.524, 15.018], [8.027, 7.734, 15.281], [9.374, 9.998, 15.005], [5.11, 12.264, 14.993], [6.276, 14.614, 15.175], [9.517, 5.484, 15.13], [5.261, 7.736, 15.117], [6.581, 10.006, 15.14], [6.215, 16.156, 17.259], [7.557, 18.382, 17.314], [6.449, 11.588, 17.259], [7.728, 13.84, 17.249], [8.995, 16.125, 17.229], [4.772, 18.401, 17.248], [5.36, 4.773, 17.269], [6.605, 7.034, 17.312], [7.945, 9.32, 17.282], [9.247, 11.564, 17.254], [4.916, 13.846, 17.204], [8.118, 4.766, 17.264], [9.446, 7.017, 17.318], [5.156, 9.303, 17.257], [4.863, 15.407, 19.401], [6.153, 17.682, 19.401], [5.056, 10.857, 19.401], [6.346, 13.132, 19.401], [7.637, 15.407, 19.401], [8.927, 17.682, 19.401], [3.96, 4.032, 19.401], [5.25, 6.307, 19.401], [6.54, 8.582, 19.401], [7.83, 10.857, 19.401], [9.12, 13.132, 19.401], [6.734, 4.032, 19.401], [8.024, 6.307, 19.401], [9.314, 8.582, 19.401], [7.572, 16.923, 21.588], [8.862, 19.198, 21.588], [7.766, 12.374, 21.588], [9.056, 14.648, 21.588], [4.798, 16.923, 21.588], [6.088, 19.198, 21.588], [6.669, 5.549, 21.588], [7.959, 7.824, 21.588], [9.25, 10.099, 21.588], [4.992, 12.374, 21.588], [6.282, 14.648, 21.588], [9.443, 5.549, 21.588], [5.186, 7.824, 21.588], [6.476, 10.099, 21.588]]}, "run_times": ["search of a film's placings with PET-MAD (128 atoms): 105 s on 16 vCPUs (Intel Xeon).", "r²SCAN+rVV10 relaxation of a slab, 5 runs (56 to 128 atoms): 26 to 223 s each on 16 vCPUs (AMD EPYC, Intel Xeon).", "r²SCAN+rVV10 levels of a slab (128 atoms): 177 s on 16 vCPUs (AMD EPYC)."]}